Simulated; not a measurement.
{"formula": "Y2RhIrB2N2", "space_group": "P-4m2", "property": "plasma frequency and Fermi velocity", "method": {"name": "r²SCAN", "program": "The DFT code and BoltzTraP2 26.3.1", "known_error": "In our tests on 28 metals, its plasma frequencies missed the measured ones by 13% in the median and were mostly too high, most of all in the magnets Fe and FeSn, at 1.7 and 2.6 times the measured."}, "notes": ["BoltzTraP2 interpolated the bands from 8658 irreducible k-points. The sums over the Fermi surface are at 300 K, without spin–orbit coupling. The plasma frequency is Drude's, unscreened. All electrons are taken to have one mean free path λ, which isn't calculated. Correlations that make electrons heavier are left out."], "values": {"plasma_frequency_eV": 3.14, "rms_fermi_velocity_1e5_m_per_s": 5.63, "resistivity_times_mean_free_path_1e-16_ohm_m2": 30.5, "lowest_plasma_frequency_eV": 3.05, "highest_plasma_frequency_eV": 3.18, "resistivity_times_mean_free_path_along_best_axis_1e-16_ohm_m2": 27.7, "resistivity_times_mean_free_path_along_worst_axis_1e-16_ohm_m2": 38.2}, "structure": {"cell": {"a": 3.708, "c": 7.442}, "sites": [["Y", "2g", 0, 0.5, 0.3373], ["Rh", "1a", 0, 0, 0], ["Ir", "1b", 0.5, 0.5, 0], ["B", "2g", 0, 0.5, 0.8445], ["N", "2g", 0, 0.5, 0.6436]], "relaxed_in": "r²SCAN", "starting_structure": "a calculated one from the Open Quantum Materials Database"}, "ground_state": {"method": "r²SCAN", "program": "dft", "energy_above_hull_meV_per_atom": 0, "magnetic_order": "none"}, "notes_on_the_results": {"notes": ["The plasma frequency is 3.18 eV in the ab plane and 3.05 along c, with a root mean square of 3.14. On their own k-mesh, these sums have 0.15 states per eV and atom at the Fermi level.", "The resistivity times λ is 27.7 × 10⁻¹⁶ Ω m² in the ab plane and 38.2 along c, with a harmonic mean of 30.5."]}, "run_times": {"this_property": ["r²SCAN single point with band energies, 2 runs (8 atoms, 432 k-points): 20 s (bands at 90 k-points) and 24 s (bands at 195 k-points) on 4 vCPUs (AMD EPYC).", "r²SCAN single point with band energies, 14 runs (8 atoms, 432 k-points): from 11 s (bands at 320 k-points) to 39 s (bands at 1,732 k-points) on 16 vCPUs (AMD EPYC), summing to 5.3 min.", "BoltzTraP2, band interpolation and Boltzmann transport, 5 runs (8 atoms, 5 bands): from 4 s (90 irreducible k-points) to 75 s (3,159 irreducible k-points) on 4 vCPUs (AMD EPYC), summing to 1.8 min.", "BoltzTraP2, band interpolation and Boltzmann transport (8 atoms, 5 bands, 8,658 irreducible k-points): 6.3 min on 32 vCPUs (AMD EPYC).", "Together these used 4.9 vCPU-hours."]}}